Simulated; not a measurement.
{"material": "amorphous Sb₅₆Te₄₄", "family": "selector and phase-change alloys", "design": {"base": "Te", "second": "Sb", "second_percent": 56, "third": null, "third_percent": 0, "fourth": null, "fourth_percent": 0}, "nominal_atomic_percent": {"Sb": 56.0, "Te": 44.0}, "method": "A learned potential (a NEP) cooled 6 melts of about 100 atoms (starting temperature 1200 K) at 0.7 to 6.3 K/ps, under 0.3 GPa, and another, PET-MAD, annealed them. r²SCAN+rVV10 then relaxed each glass's atoms and volume at 0 K. The melts were cooled under a load, which was chosen to bring six trial glasses near their measured densities. So fast a quench leaves more disorder than a real glass has, and the composition may really crystallise or unmix. VASP then calculated the cells in r²SCAN+rVV10 at one k-point, without spin. A learned potential proposes how the ions follow a strain or a field, and directions in which it slides are pinned. That can leave one cell's modulus a fifth too high. The moduli are Voigt's averages, an upper bound. Neighbours are counted within 0.4 Å of the sum of their covalent radii but not across four-membered rings, and their means are over the atoms. The mean bond length averages each kind of bond's median. The formation energy is from the elements' crystals and molecules, with no correction. The electrons' responses are plain r²SCAN's. The spectrum is of independent electrons on a finer mesh, with the empty bands raised by HSE06's shift. Tauc's line is fitted where α is 100,000 to 400,000 per cm. The index is at 1550 nm, from that spectrum alone. The index leaves out the defects' absorption, below the Tauc gap or under 0.25 eV in r²SCAN. A nearly gapless cell's index can be a fifth from the others'.", "check_against_measurements": {"summary": "Against measurements on chalcogenide films and glasses, this method's mean error, and its root-mean-square error in a change, were: density 3% low and 4% (32 cases, and 1 with no value); Young's modulus 14% low and 20% (32 cases); index 7% high and 11% (18 cases); dielectric constant κ 4% high and 24% (8 cases, and 2 with no value); Tauc gap 22% low and 29% (27 cases). Over amorphous materials of all sorts, they were 1% high and 2% for 50 bond lengths, and 1% high and 13% for 53 coordination numbers. Between like materials the Tauc gap did no better than predicting no change. There were too few cases to judge dielectric constant κ. No formation energy or thermal conductivity was compared.", "properties": {"density": {"bar": "met", "least_change_taken_as_resolved": "10%"}, "Young's modulus": {"bar": "missed, with an error in a change of 20%, against a bar of 13% and 44% for predicting no change", "least_change_taken_as_resolved": "22%"}, "refractive index": {"bar": "missed, with an error in a change of 11%, against a bar of 3.5% and 22% for predicting no change", "least_change_taken_as_resolved": "13%"}, "mean bond length": {"bar": "missed, with an error in a change of 2.7% among films, against a bar of 2% and 22% for predicting no change", "least_change_taken_as_resolved": "4%"}, "mean coordination number": {"bar": "missed, with an error in a change of 13% (15% among films), against a bar of 10% and 69% for predicting no change", "least_change_taken_as_resolved": "17%"}}, "failed": {"Tauc gap, between like materials": "an error in a change of 29%, against a bar of 9% and 24% for predicting no change"}}, "remarks": ["Tauc's line is fitted to the cells' mean r²SCAN spectrum of independent electrons, raised by that much, where α is 100,000 to 400,000 cm⁻¹."], "density_g_per_cm3": {"mean": 5.978, "standard_error": 0.028, "cells": 6}, "youngs_modulus_gpa": {"mean": 23.446, "standard_error": 0.747, "cells": 6}, "refractive_index": {"mean": 5.724, "standard_error": 0.055, "cells": 4}, "tauc_gap_ev": {"mean": 0.432, "standard_error": 0.057, "cells": 4}, "mean_coordination": {"mean": 2.783, "standard_error": 0.028, "cells": 6}, "mean_bond_length_angstrom": {"mean": 2.902, "standard_error": 0.003, "cells": 6}, "formation_energy_ev_per_atom": {"mean": 0.043, "standard_error": 0.001, "cells": 6}, "neighbours": {"Sb": {"Sb": {"number": 1.518, "median_distance_angstrom": 2.926}, "Te": {"number": 1.711, "median_distance_angstrom": 2.892}}, "Te": {"Sb": {"number": 2.178, "median_distance_angstrom": 2.892}, "Te": {"number": 0.038, "median_distance_angstrom": 2.87}}}, "spectrum": {"note": "Near and below the gap it includes the defect states that so fast a quench leaves.", "photon_energy_ev": [0.4, 0.9, 1.4, 1.9, 2.4, 2.9, 3.4], "epsilon_2": [2.657, 14.297, 23.234, 26.898, 25.841, 22.142, 17.773]}, "notes_on_the_results": {"remarks": ["5 of the 6 melts showed Bragg peaks at first, and ended amorphous only when cooled again, faster.", "Cell 1 gave no response to a field. The electrons didn't reach self-consistency.", "Cell 2 gave no response to a field. Its Born charges missed their sum rule by over 0.1 e an atom, as a stalled run's can, and it is left out.", "Cell 3 gave no response to a field. Its gap in r²SCAN is under 0.25 eV, which is too narrow for a finite field.", "HSE06's highest filled and lowest empty levels at Γ, which may be a defect's, lie 0.68, 0.53, 0.51, 0.73 eV apart in the cells. It puts the six levels on each side of the gap 0.23 eV further apart, on average, than r²SCAN does.", "The cells' own indices are 5.610, 5.862, 5.755, 5.710, and those cells' mean density is 5.997 g/cm³.", "These cells' mean spectrum absorbs at the index's wavelength (α is about 90,000 cm⁻¹), so that figure is the real part."]}, "run_times": ["melt and quench on a learned NEP in LAMMPS, and an anneal on PET-MAD-S 1.6, 6 runs (100 atoms): 803 to 1,059 s each on 4 vCPUs (Intel Xeon).", "r²SCAN+rVV10 relaxation in VASP, 6 runs (100 atoms): 669 to 1,993 s each on 16 vCPUs (AMD EPYC).", "r²SCAN response to a field in VASP, with no result, 2 runs: 151 to 11,154 s each on 16 vCPUs (AMD EPYC).", "r²SCAN+rVV10 elastic constants in VASP, 6 runs (100 atoms): 903 to 1,572 s each on 16 vCPUs (AMD EPYC, Intel Xeon).", "HSE06 levels in VASP, 4 runs (100 atoms): 135 to 190 s each on 16 vCPUs (AMD EPYC, Intel Xeon).", "r²SCAN optical spectrum in VASP, 4 runs (100 atoms): 480 to 791 s each on 16 vCPUs (AMD EPYC, Intel Xeon).", "r²SCAN response to a field in VASP, 2 runs (100 atoms): 4,506 to 9,052 s each on 16 vCPUs (AMD EPYC).", "r²SCAN+rVV10 force constants in VASP (100 atoms): 1,044 s on 16 vCPUs (AMD EPYC)."]}